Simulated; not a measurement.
{"formula": "BaNiNpS3", "space_group": "Cmcm", "property": "a calculation that gave no result", "of": {"calculation": "the phonons' Boltzmann equation", "settings": {"functional": "r2SCAN", "temperature": 300, "grain": 100}}, "method": {"name": "the phonons' Boltzmann equation, for the crystal as relaxed in r²SCAN", "program": "dft"}, "notes": ["The remaining notes are on the crystal's structure and ground state.", "A partly filled 5f shell has several states in r²SCAN, and a calculation can end in one that is up to 0.1 eV per atom above the lowest, with another gap and another ranking of the magnetic orders.", "The ground state's moments on neptunium are the spins alone, without the orbital moments that spin–orbit coupling brings. The real moments on neptunium, and their order, may be quite different, or they may vanish.", "r²SCAN puts the filled 5f levels of neptunium too high and the empty ones too low, so the real gap may be much wider than r²SCAN's.", "The ground state's two gaps alone don't show whether spin–orbit coupling has inverted the bands.", "r²SCAN can choose the wrong magnetic order, or give one to a crystal that really has none."], "caution": "The crystal's structure or ground state is in some doubt; see the notes after the results.", "structure": {"cell": {"a": 3.983, "b": 13.446, "c": 10.197}, "sites": [["Ba", "4c", 0, 0.2603, 0.25], ["Ni", "4c", 0, 0.5305, 0.25], ["Np", "4a", 0, 0, 0], ["S", "4c", 0, 0.9402, 0.25], ["S", "8f", 0, 0.3691, 0.5701]], "relaxed_in": "r²SCAN", "starting_structure": "a calculated one from the Alexandria database"}, "ground_state": {"method": "r²SCAN", "program": "dft", "energy_above_hull_meV_per_atom": 0, "magnetic_order": "ferrimagnetic", "kind_of_order_is_decided_in_this_method": false}, "notes_on_the_results": {"notes": ["It was stopped before it finished.", "The remaining notes are on the crystal's structure and ground state.", "The magnetic order is undecided, since the lowest states are too close to rank with confidence.", "The gap depends on the order: in r²SCAN and on the same k-points, another state, with opposed spins and no net moment, has a gap that is 0.12 eV wider."]}, "run_times": {"this_calculation": ["Drawing of randomly displaced supercells: 1 s on 4 vCPUs (AMD EPYC).", "r²SCAN single point, with its SCF unconverged, 93 runs (spin-polarised): from 13 min (48 atoms, 18 k-points) to 1.7 h (60 atoms, 40 k-points) on 16 vCPUs (Intel Xeon), summing to 50 h.", "r²SCAN single point, 32 runs (spin-polarised): from 17 min (36 atoms, 24 k-points) to 65 min (36 atoms, 3×3×3 k-mesh) on 16 vCPUs (Intel Xeon), summing to 18 h.", "r²SCAN single point, 24 runs (spin-polarised): from 24 min (60 atoms, 2×2×2 k-mesh) to 1.9 h (60 atoms, 24 k-points) on 32 vCPUs, summing to 20 h.", "Together these used 1733 vCPU-hours."]}}